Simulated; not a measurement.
{"formula": "Rh2AsTe", "space_group": "P4mm", "property": "electric field gradients and quadrupole couplings", "method": {"name": "r²SCAN+rVV10", "program": "dft", "known_error": "In our tests on 74 crystals, 83 quadrupole couplings of various elements lay typically 10% from the measured ones, and within 25% four times in five, though small ones can be far off."}, "notes": ["The gradients are for atoms at rest. Vzz is the tensor's principal value of largest size. A coupling is the size of eQVzz/h, for the isotope's tabulated quadrupole moment Q (Stone, IAEA, INDC(NDS)-0833, 2021).", "Spin–orbit coupling is left out, which can move the gradients at and beside Te. In our tests it moved some heavy elements' by next to nothing, and Bi's in Bi₂Se₃ by over half."], "caution": "Some of these results are doubtful; see the notes after them.", "structure": {"cell": {"a": 3.968, "c": 5.529}, "sites": [["Rh", "2c", 0.5, 0, 0], ["As", "1a", 0, 0, 0.2456], ["Te", "1b", 0.5, 0.5, 0.7028]], "relaxed_in": "r²SCAN+rVV10", "starting_structure": "a calculated one from the Alexandria database"}, "values": {"sites": {"Rh": {"Vzz_1e21_V_per_m2": 3.31, "asymmetry": 0.16}, "As": {"Vzz_1e21_V_per_m2": -3.88, "asymmetry": 0.0, "Vzz_axis": "along c", "isotope": "75As", "quadrupole_coupling_size_MHz": 29.2, "highest_NQR_line_MHz": 14.6}, "Te": {"Vzz_1e21_V_per_m2": -11.2, "asymmetry": 0.0}}}, "ground_state": {"method": "r²SCAN+rVV10", "program": "dft", "energy_above_hull_meV_per_atom": 149, "magnetic_order": "none"}, "notes_on_the_results": {"notes": ["By Löwdin's projections, As's p orbital along the axis of Vzz holds 1.17 electrons, and the two across it 1.09 each on average. These counts move charge from anions to cations, so they compare only between sites with like neighbours, and to about 0.03 electron. In our tests an imbalance of under 0.2 electron followed the gradient poorly.", "At Rh and Te, a coarser mesh of k-points may change the gradient by up to a quarter, or by 0.04 × 10²¹ V/m² where it is small."]}, "run_times": {"this_property": ["r²SCAN+rVV10 single point with electric field gradients, 2 runs (4 atoms): 10 s (4,500 k-points) and 19 s (10,976 k-points) on 16 vCPUs (Intel Xeon).", "r²SCAN+rVV10 single point (4 atoms, 2,304 k-points): 43 s on 4 vCPUs (Intel Xeon).", "Together these used 11 vCPU-minutes."]}}